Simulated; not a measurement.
{"formula": "Ba2CuAlF9", "space_group": "P2_1", "property": "band gap", "method": {"name": "HSE06, without phonons or spin–orbit coupling", "program": "dft", "known_error": "In our tests on 44 magnetic insulators of 3d metals, HSE06 missed the measured gap, mostly an edge of absorption, by 0.7 eV on average, and was usually too wide."}, "notes": ["The least direct gap is taken within one spin.", "HSE06's band edges were sought on its k-mesh, at points where the ground state's bands lie at or near their edges, and where its own levels pointed to a narrower gap. So a place that symmetry doesn't fix is usually taken from those bands, and is only rough.", "Excitations within a partly filled d shell can absorb light far below this gap.", "Coordinates of k are in the reciprocal axes of the conventional cell.", "The remaining notes are on the crystal's structure and ground state.", "r²SCAN can choose the wrong magnetic order, or give one to a crystal that really has none."], "caution": "The crystal's structure or ground state is in some doubt; see the notes after the results.", "structure": {"cell": {"a": 5.392, "b": 7.313, "c": 9.203, "beta": 90.46}, "sites": [["Ba", "2a", 0.2423, 0, 0.0565], ["Ba", "2a", 0.2497, 0.2256, 0.5838], ["Cu", "2a", 0.2497, 0.5163, 0.2327], ["Al", "2a", 0.2541, 0.7053, 0.6727], ["F", "2a", 0.0059, 0.6821, 0.1732], ["F", "2a", 0.0147, 0.8877, 0.6535], ["F", "2a", 0.0136, 0.5384, 0.6737], ["F", "2a", 0.2284, 0.3593, 0.0516], ["F", "2a", 0.25, 0.6976, 0.4749], ["F", "2a", 0.2632, 0.7262, 0.8621], ["F", "2a", 0.5061, 0.3868, 0.3482], ["F", "2a", 0.5062, 0.037, 0.3288], ["F", "2a", 0.5021, 0.1779, 0.8296]], "relaxed_in": "r²SCAN", "starting_structure": "a calculated one from the Materials Project"}, "values": {"band_gap_eV": 4.31, "gap_type": "indirect", "valence_top_at": "Γ", "conduction_bottom_at": "zone-boundary point k = (0.5, 0, −0.5)", "least_direct_gap_eV": 4.38, "least_direct_gap_at": "near k = (0.42, 0.04, 0.09)", "sizes_of_the_largest_moments_within_atomic_spheres_μB": {"Cu": 0.82}}, "ground_state": {"method": "r²SCAN", "program": "dft", "energy_above_hull_meV_per_atom": 18, "band_gap_eV": 1.07, "magnetic_order": "ferromagnetic", "kind_of_order_is_decided_in_this_method": false}, "notes_on_the_results": {"notes": ["Both edges belong to the minority spin.", "The remaining notes are on the crystal's structure and ground state.", "The magnetic order is undecided, since the lowest states are too close to rank with confidence.", "The gap depends on the order: in r²SCAN and on the same k-points, another state, with opposed spins and no net moment, has a gap that is 0.12 eV wider."]}, "run_times": {"this_property": ["HSE06 single point with band energies (26 atoms, 24 k-points, bands at 6 k-points, spin-polarised): 2.6 min on 16 vCPUs (AMD EPYC)."]}}